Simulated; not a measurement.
{"formula": "Rb4PbP2Se8", "space_group": "Ibam", "property": "refractive index and optical absorption", "method": {"name": "r²SCAN with spin–orbit coupling, by independent particles, with the shift that would give HSE06's gap without the coupling, and without excitons, local fields or phonons", "program": "dft", "known_error": "In our tests it missed 15 measured gaps of compounds of Tl, Pb or Bi by 0.4 eV on average, mostly too low, and eight refractive indices were 4% too high."}, "notes": ["Each transition is smeared by 0.1 eV, which limits how well an onset is placed.", "Local fields, which are strong in a molecule or a molecular ion, would lower the index most along its bonds, and can halve the birefringence.", "The remaining notes are on the crystal's structure and ground state.", "The gap in r²SCAN+rVV10 is typically 20 to 30% too narrow, by our tests.", "With spin–orbit coupling a gap in r²SCAN+rVV10 is usually too narrow, so it needn't be nearer the real one than the gap without."], "caution": "The crystal's structure or ground state is in some doubt; see the notes after the results.", "values": {"refractive_index_at_long_wavelengths": 2.35, "electronic_permittivity": 5.5, "refractive_index_at_589_nm": 2.56, "refractive_index_at_589_nm_by_polarisation": {"along a": 2.48, "along b": 2.65, "along c": 2.55}, "birefringence_at_long_wavelengths": 0.1, "birefringence_at_589_nm": 0.173, "abbe_number": null, "onset_of_direct_absorption_at_1_per_μm_eV": 2.49, "onset_above_band_gap_eV": 0.15, "onset_of_direct_absorption_at_10_per_μm_eV": 3.13, "direct_absorption_at_589_nm_per_μm": 0, "efficiency_of_an_ideal_solar_cell_0.5_μm_thick_by_direct_absorption_percent": 12.4}, "structure": {"cell": {"a": 9.321, "b": 18.923, "c": 10.439}, "sites": [["Rb", "8g", 0, 0.2364, 0.25], ["Rb", "8j", 0.1151, 0.4138, 0], ["Pb", "4a", 0, 0, 0.25], ["P", "8j", 0.2017, 0.1273, 0], ["Se", "8j", 0.0316, 0.8957, 0], ["Se", "8j", 0.245, 0.7403, 0], ["Se", "16k", 0.2078, 0.4236, 0.3275]], "relaxed_in": "r²SCAN+rVV10", "starting_structure": "a calculated one from the Materials Project"}, "ground_state": {"method": "r²SCAN+rVV10", "program": "dft", "energy_above_hull_meV_per_atom": 0, "magnetic_order": "none"}, "notes_on_the_results": {"notes": ["Every transition is moved up by 0.49 eV, which without the coupling would make the least direct gap 2.70 eV, as in HSE06. The coupling narrows r²SCAN's least direct gap by 0.32 eV, to 1.89 eV, which the shift makes 2.38 eV. It narrows r²SCAN's band gap by 0.31 eV, and the same change turns the 2.65 eV in HSE06 into 2.34 eV.", "Some polarisation reaches 1 per μm at 2.40 eV, and at 2.55 eV all of them do, a spread of 0.15 eV. By axis, it is first reached at 2.55 eV along a, 2.50 eV along b and 2.40 eV along c.", "Up to 9 eV, the mean ε₂, smoothed by 0.1 eV, has peaks of 6.0 at 4.7 eV, 5.6 at 6.0 eV and 5.9 at 7.3 eV.", "The mean index rises by 0.2580 from 656 to 486 nm, for an Abbe number of 6.0, which doesn't count, since the crystal absorbs at or near those wavelengths.", "Sunlight (AM1.5G) offers 8.3 mA/cm² above the band gap of 2.34 eV, of which a film 500 nm thick on a mirror, with no reflection at its front, absorbs 6.6. With only the radiative loss of a perfect absorber with that gap, a film's efficiency would be 12.4%.", "Without the coupling, by the same functional and shift, absorption would reach 1 per μm at 2.78 eV, which is 0.13 eV above its band gap of 2.65 eV; the spread between polarisations would be 0.17 eV; the index at 589 nm would be 2.50; a film's efficiency would be 7.3%.", "The remaining notes are on the crystal's structure and ground state.", "The ground state's band edges weren't searched for again with spin–orbit coupling, so its gap with that may be too wide."]}, "run_times": {"this_property": ["r²SCAN single point, 2 runs (30 atoms): 23 s (16 k-points) and 48 s (48 k-points) on 4 vCPUs.", "r²SCAN single point with band energies, 4 runs (30 atoms, 16 k-points): from 62 s (bands at 4 k-points) to 2.7 min (bands at 40 k-points) on 4 vCPUs, summing to 7.1 min.", "HSE06 single point with band energies (30 atoms, 9 k-points, bands at 7 k-points): 66 s on 32 vCPUs (AMD EPYC).", "r²SCAN+SOC single point with band energies (30 atoms, 16 k-points, with a search for the band edges over many further k-points): 56 s on 16 vCPUs (AMD EPYC).", "r²SCAN+SOC single point with independent-particle optics (30 atoms, 32 k-points, 256-point k-mesh for the optics, 696 bands): 12 min on 16 vCPUs (AMD EPYC).", "r²SCAN single point with independent-particle optics (30 atoms, 32 k-points, 256-point k-mesh for the optics, 348 bands): 2.3 min on 16 vCPUs (AMD EPYC).", "r²SCAN single point with independent-particle optics (30 atoms, 3×3×3 k-mesh, 348 bands, k·p interpolation between the k-points): 4.8 min on 4 vCPUs (AMD EPYC).", "Together these used 5.4 vCPU-hours."]}}